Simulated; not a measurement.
{"formula": "Zr3N4", "space_group": "R-3m", "property": "spin–orbit splittings at the band edges", "method": {"name": "r²SCAN with spin–orbit coupling", "program": "dft", "known_error": "In our tests on 11 semiconductors with no atom heavier than tellurium, r²SCAN's split-off energies were typically 5% under the measured ones (in Carrier and Wei, arXiv:cond-mat/0403409), while its gaps are usually too narrow, and its spin splittings have had only one test against measurement (Sakano et al., arXiv:1205.3005)."}, "notes": ["The bands, and so the gap, were made self-consistent with spin–orbit coupling, with no atom moved.", "The crystal has an inversion, which with time reversal keeps every level twofold, so no band's spins are split.", "Coordinates of k are in the reciprocal axes of the conventional cell.", "The remaining notes are on the crystal's structure and ground state.", "The gap in r²SCAN is typically 20 to 30% too narrow, by our tests."], "caution": "The crystal's structure or ground state is in some doubt; see the notes after the results.", "structure": {"cell": {"a": 3.432, "c": 25.365}, "sites": [["Zr", "3a", 0, 0, 0], ["Zr", "6c", 0, 0, 0.222], ["N", "6c", 0, 0, 0.1321], ["N", "6c", 0, 0, 0.3782]], "relaxed_in": "r²SCAN", "starting_structure": "a calculated one from the Materials Project"}, "values": {"r²SCAN_gap_without_the_coupling_eV": 1.38, "r²SCAN_gap_with_the_coupling_eV": 1.38, "valence_top_at": "Γ", "conduction_bottom_at": "near k = (0, 0.42, 0.38)", "valence_spin_splitting_meV": 0, "valence_spin_splitting_coefficient_α_eV_Å": 0, "conduction_spin_splitting_meV": 0, "conduction_spin_splitting_coefficient_α_eV_Å": 0}, "measured": ["Measured on Zr3N4 (phase not stated): band gap 2.2 eV (approximate value).", "Measured on Zr3N4 (cubic (c-Zr3N4), I-43d): band gap 1.6 eV."], "ground_state": {"method": "r²SCAN", "program": "dft", "energy_above_hull_meV_per_atom": 51, "magnetic_order": "none"}, "notes_on_the_results": {"notes": ["Without the coupling, neither edge is a threefold level that lies clear of the other bands, so no split-off energy is given.", "The remaining notes are on the crystal's structure and ground state.", "The crystal lies 51 meV per atom above another structure of this formula, one from the Materials Project in space group Pnma."]}, "run_times": {"this_property": ["r²SCAN+SOC single point with band energies (7 atoms, 121 k-points, with a search for the band edges over many further k-points): 6 s on 16 vCPUs (AMD EPYC)."]}}